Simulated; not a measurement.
{"formula": "CoP2O7", "space_group": "P-1", "property": "relaxed structure and formation energy", "method": {"name": "r²SCAN+U (U = 2.3 eV on Co)", "program": "dft", "known_error": "On oxides and halides with a U in our tests, it missed measured formation enthalpies by 0.03 eV per atom and volumes by 1% on average. Its competing phases and elements may have used any of our builds. Put on one zero, their energies agreed within 0.13 meV per atom in nine of ten, but about one magnetic run in fifty ended in another state."}, "notes": ["The hull is built from a list of measured and predicted phases of these elements, in the same method. Most of those were relaxed by a learned potential and then loosely by DFT, which in a few left the potential's cell as it was.", "The energies of the metals with a U, and of O₂, F₂ and Cl₂, each have a shift that is fitted to measured formation enthalpies.", "A label such as Co1 counts that element's sites, in the structure's order.", "The formation energy is relative to Co's fitted energy, black P (measured enthalpies usually start from red P or else from white P, which lies higher) and O₂'s fitted energy.", "Its gap is called direct or indirect in the zone of the magnetic cell, which is twice as large as the crystal's primitive cell and folds its bands.", "In our tests on oxides, the gap in r²SCAN with a U missed measured ones by 0.5 eV on average, and was about as often too wide as too narrow.", "r²SCAN+U can choose the wrong magnetic order, or give one to a crystal that really has none."], "caution": "Some of these results are doubtful; see the notes after them.", "values": {"formation_energy_eV_per_atom": -1.896, "energy_above_hull_meV_per_atom": 112, "band_gap_eV": 1.21, "gap_is_direct": true, "least_direct_gap_eV": 1.21, "density_g_per_cm3": 3.41, "volume_Å3_per_atom": 11.35, "magnetic_order": "antiferromagnetic", "kind_of_order_is_decided_in_this_method": true, "net_moment_μB_per_formula_unit": 0.0, "dimensions_of_bonding": 3, "is_polar": false, "nearest_neighbours_Å": {"P–O": 1.51, "Co–O": 1.83}, "neighbours": {"Co1 and Co2": "6 O at 1.83 to 1.90 Å [CoO₆ octahedron, angles 87 to 93°]", "P1 and P2": "4 O at 1.51 to 1.60 Å", "O1, O2, O4, O5, O6 and O7": "1 P at 1.51 to 1.53 Å and 1 Co at 1.83 to 1.90 Å (P–O–Co 126 to 141°)", "O3": "2 P at 1.59 and 1.60 Å (126° apart)"}, "lowest_mixture_of_other_formulas": [{"formula": "CoP2O6", "space_group": "C2/c", "share_of_atoms": 0.9, "formation_energy_eV_per_atom": -2.231, "structure_is_from": "the Materials Project"}, {"formula": "O2", "share_of_atoms": 0.1}], "energy_above_that_mixture_meV_per_atom": 112}, "structure": {"cell": {"a": 4.607, "b": 6.686, "c": 7.665, "alpha": 91.28, "beta": 92.78, "gamma": 105.55}, "sites": [["Co", "1a", 0, 0, 0], ["Co", "1h", 0.5, 0.5, 0.5], ["P", "2i", 0.0268, 0.6381, 0.2622], ["P", "2i", 0.3902, 0.7577, 0.81], ["O", "2i", 0.142, 0.3323, 0.5771], ["O", "2i", 0.1395, 0.8312, 0.1598], ["O", "2i", 0.1934, 0.5351, 0.8647], ["O", "2i", 0.2, 0.9126, 0.8205], ["O", "2i", 0.3022, 0.5563, 0.302], ["O", "2i", 0.3409, 0.21, 0.0575], ["O", "2i", 0.4559, 0.7412, 0.6183]], "relaxed_in": "r²SCAN+U (U = 2.3 eV on Co)", "before_relaxation": {"source": "a calculated one from the Open Quantum Materials Database", "space_group": "P-1", "cell": {"a": 4.607, "b": 6.629, "c": 7.618, "alpha": 91.23, "beta": 92.86, "gamma": 106.02}, "sites": [["Co", "1a", 0, 0, 0], ["Co", "1h", 0.5, 0.5, 0.5], ["P", "2i", 0.0324, 0.6428, 0.2644], ["P", "2i", 0.3901, 0.7575, 0.81], ["O", "2i", 0.1338, 0.3245, 0.5728], ["O", "2i", 0.1548, 0.8393, 0.1621], ["O", "2i", 0.1927, 0.5304, 0.8649], ["O", "2i", 0.1961, 0.9124, 0.8161], ["O", "2i", 0.3078, 0.5569, 0.299], ["O", "2i", 0.3441, 0.2153, 0.0529], ["O", "2i", 0.4595, 0.7468, 0.6157]]}}, "notes_on_the_results": {"notes": ["DFT reaches this structure both by itself and after a learned potential has taken the relaxation's first steps. No distortion of lower symmetry was looked for, except any that an order of spins or orbitals brings, so the crystal may be unstable against one.", "Through its 6 O, each Co shares corners with 6 P. Through its 4 O, each P shares corners with 3 Co and 1 P (P–O–P 126°).", "Another structure of this formula, one from the Materials Project in space group P-1 too but with its atoms arranged differently, lies 11 meV per atom above the crystal.", "Another structure of this formula, one from the Materials Project in space group P2_1/c, lies 17 meV per atom above the crystal.", "Occupations of the d shells' natural orbitals, out of 1 for each spin, with U = 2.3 eV on Co: Co1, majority 1.00 × 2, 0.99, 0.52, 0.48 and minority 1.00, 0.99, 0.45, 0.30, 0.27; Co2, majority 1.00 × 2, 0.99, 0.51, 0.49 and minority 1.00, 0.99, 0.43, 0.34, 0.24.", "The electrons with a U may settle in several states, and this is the lowest that a search found in this cell."]}, "run_times": {"relaxation_and_ground_state": ["The learned potential PET-OMat, first guess at the structure, which DFT may not use (20 atoms): 17 s on 4 vCPUs (AMD EPYC).", "r²SCAN+U single point, 51 runs (spin-polarised): from 10 s (20 atoms, 48 k-points) to 2.4 min (40 atoms, 210 k-points) on 16 vCPUs, summing to 19 min.", "r²SCAN+U single point (20 atoms, 48 k-points, light settings): 12 s on 4 vCPUs (AMD EPYC).", "r²SCAN+U search for the lowest filling of the orbitals, 4 runs (spin-polarised, light settings): from 81 s (40 atoms, 6 k-points) to 11 min (20 atoms, 12 k-points) on 4 vCPUs (AMD EPYC), summing to 22 min.", "r²SCAN+U relaxation, 5 runs (spin-polarised): from 14 s (20 atoms, 30 k-points, 5 steps) to 5.4 min (40 atoms, 210 k-points, 13 steps) on 16 vCPUs (AMD EPYC), summing to 12 min.", "r²SCAN+U single point (20 atoms, 48 k-points, spin-polarised): 27 s on 16 vCPUs (AMD EPYC).", "r²SCAN+U single point with band energies, 2 runs (40 atoms, 96 k-points, spin-polarised): 56 s (bands at 15 k-points) and 94 s (bands at 86 k-points) on 16 vCPUs (AMD EPYC).", "Together these used 11 vCPU-hours."]}}